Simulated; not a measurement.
{"formula": "TaNbV4", "space_group": "F-43m", "property": "relaxed structure and formation energy", "method": {"name": "r²SCAN", "program": "dft", "known_error": "On alloys and other crystals with few anions or none in our tests, it missed measured formation enthalpies by 0.05 eV per atom and volumes by 1.5% on average. Its competing phases and elements may have used any of our builds. Put on one zero, their energies agreed within 0.13 meV per atom in nine of ten, but about one magnetic run in fifty ended in another state."}, "notes": ["A learned potential took the relaxation's first steps, and DFT finished it. No distortion of lower symmetry was looked for, except any that an order of spins or orbitals brings, so the crystal may be unstable against one.", "The values with spin–orbit coupling rest on a further run, with no atom moved. All the others leave it out.", "The hull is built from a list of measured and predicted phases of these elements, in the same method. Most of those were relaxed by a learned potential and then loosely by DFT, which in a few left the potential's cell as it was.", "In our tests the cohesive energies of 22 transition metals missed by 0.4 eV per atom on average, and a compound carries its elements' errors in proportion.", "The states at the Fermi level are averaged over about 0.1 eV.", "The formation energy is relative to bcc Ta, bcc Nb and bcc V.", "Our list of phases has no other structure of this formula, so none was compared."], "caution": "Some of these results are doubtful; see the notes after them.", "values": {"formation_energy_eV_per_atom": -0.084, "energy_above_hull_meV_per_atom": 15, "cohesive_energy_eV_per_atom": 5.6, "band_gap_eV": 0.0, "states_at_fermi_level_per_eV_per_atom": 1.85, "unenhanced_sommerfeld_coefficient_mJ_per_K2_per_mol_of_atoms": 4.36, "density_g_per_cm3": 8.82, "volume_Å3_per_atom": 14.99, "magnetic_order": "none", "kind_of_order_is_decided_in_this_method": false, "list_of_orders": [{"order": "parallel spins", "energy_meV_per_magnetic_atom": -0.8}, {"order": "no moments", "energy_meV_per_magnetic_atom": 0}], "formation_energy_with_spin_orbit_eV_per_atom": -0.088, "band_gap_with_spin_orbit_eV": 0.0, "states_at_fermi_level_with_spin_orbit_per_eV_per_atom": 1.61, "dimensions_of_bonding": 3, "is_polar": false, "nearest_neighbours_Å": {"V–V": 2.51, "Nb–V": 2.95, "Ta–V": 2.95}, "neighbours": {"Ta": "12 V at 2.95 Å and 4 Nb at 3.08 Å", "Nb": "12 V at 2.95 Å and 4 Ta at 3.08 Å", "V": "6 V (3 at 2.51 and 3 at 2.52 Å), 3 Ta at 2.95 Å and 3 Nb at 2.95 Å [icosahedron]"}, "lowest_mixture_of_other_formulas": [{"formula": "NbV2", "space_group": "P6_3/mmc", "share_of_atoms": 0.5, "formation_energy_eV_per_atom": -0.063, "structure_is_by_analogy": true}, {"formula": "TaV2", "space_group": "P6_3/mmc", "share_of_atoms": 0.5, "formation_energy_eV_per_atom": -0.136, "structure_is_by_analogy": true}], "energy_above_that_mixture_meV_per_atom": 15}, "structure": {"cell": {"a": 7.113}, "sites": [["Ta", "4a", 0, 0, 0], ["Nb", "4c", 0.25, 0.25, 0.25], ["V", "16e", 0.6251, 0.6251, 0.6251]], "relaxed_in": "r²SCAN", "before_relaxation": {"source": "a calculated one from the Alexandria database", "space_group": "F-43m", "cell": {"a": 7.149}, "sites": [["Ta", "4a", 0, 0, 0], ["Nb", "4c", 0.25, 0.25, 0.25], ["V", "16e", 0.6251, 0.6251, 0.6251]]}}, "notes_on_the_results": {"notes": ["The TaV₂ in the mixture lies 15 meV per atom below a measured form, which is in space group Fd-3m (COD 1527465).", "The relaxed crystal is itself among the listed phases, one from Alexandria.", "The magnetic order is undecided, since the lowest states are too close to rank with confidence. One of them has a net moment of 0.5 μB per formula unit, and the values are for another.", "This is the lowest state found from seven collinear starts. The list's distances and energies, per V, are from rougher runs with fewer k-points, on the structure relaxed from parallel spins. The differences below zero are too small for those runs to tell, and the lowest had no final run.", "Spin–orbit coupling's change in the states at the Fermi level is so large that it may come from a sharp peak in the density of states, and is then unreliable."]}, "run_times": {"relaxation_and_ground_state": ["The learned potential PET-OMat, first guess at the structure, which DFT may not use (6 atoms): 11 s on 4 vCPUs (AMD EPYC).", "r²SCAN single point, 13 runs: from 6 s (6 atoms, 7×7×7 k-mesh, light settings) to 1.9 min (12 atoms, 256 k-points, spin-polarised, light settings) on 4 vCPUs (AMD EPYC), summing to 5.2 min.", "r²SCAN relaxation, 2 runs (6 atoms, 432 k-points, spin-polarised, 4 steps): 25 to 28 s each on 4 vCPUs (AMD EPYC).", "r²SCAN single point with band energies (6 atoms, 8×8×8 k-mesh, bands at 96 k-points): 14 s on 4 vCPUs (AMD EPYC).", "r²SCAN single point with density of states (6 atoms, 6×6×6 k-mesh, 12×12×12 k-mesh for the density of states): 11 s on 4 vCPUs (AMD EPYC).", "r²SCAN+SOC single point with density of states (6 atoms, 6×6×6 k-mesh, 12×12×12 k-mesh for the density of states): 10 s on 16 vCPUs (AMD EPYC).", "Together these used 29 vCPU-minutes."]}}